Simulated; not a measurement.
{"formula": "Hf3NiIr2ZnAl2", "space_group": "Amm2", "property": "orbital make-up of the electronic states", "method": {"name": "r²SCAN, with Löwdin's projections of the states", "program": "our DFT code", "known_error": "In our tests on 61 crystals, our DFT code and VASP agreed within 0.05 eV on a centre and 1 point on a share nine times in ten, but another choice of orbitals often changes a share by 10 to 60% of itself, and typically moves a centre by 0.1 eV, or by 0.3 for an early metal's d and 0.7 for a metal's p."}, "notes": ["Our DFT code projects the states on free atoms' orbitals, made orthogonal by Löwdin's method, and our own script averages over energy, so counts and shares are approximate.", "A shell's centre is the mean energy of the middle 80% of its filled states, over all its element's atoms, and its marks are the means around their 10% and 90% points. Its count includes its share of the bonds, so a formally empty shell has one too.", "In our tests against measurement (in arXiv:1505.05245 and arXiv:2007.11150), r²SCAN put the d states of Zn and Cd 1.6 to 3.2 eV too high.", "Energies are from the Fermi level, and states are counted down to −12 eV, or −17 for Hf 5d, Zn 3d and Al 3p. A shell may have gaps between its marks, so its centre is a mean and needn't be a level. Weight in a distant band can pull a mark far out, and the centre too.", "Densities of states are of both spins, and are converged to about 5%, except beside narrow peaks and in dips. Those at the Fermi level are averaged over about 0.1 eV, so beside a steep edge they take in its tail.", "The rest of the states lies in shells that aren't named, such as most elements' outer s, or in no orbital, as between the atoms. Most metals' empty p shells aren't projected on, so their neighbours' counts and shares take in part of that weight.", "These states are calculated without spin–orbit coupling, which would split Hf 5d and Ir 5d."], "structure": {"cell": {"a": 3.317, "b": 12.338, "c": 7.186}, "sites": [["Hf", "2a", 0, 0, 0], ["Hf", "4d", 0, 0.196, 0.391], ["Ni", "2a", 0, 0, 0.5972], ["Ir", "4e", 0.5, 0.1701, 0.0889], ["Zn", "2b", 0.5, 0, 0.3379], ["Al", "4e", 0.5, 0.1242, 0.7202]], "relaxed_in": "r²SCAN", "starting_structure": "a calculated one from the Open Quantum Materials Database"}, "values": {"filled_shells": {"Hf 5d": {"electrons_per_atom": 3.1, "centre_eV": -2.83, "lower_mark_eV": -5.7, "upper_mark_eV": -0.4}, "Ni 3d": {"electrons_per_atom": 8.9, "centre_eV": -2.09, "lower_mark_eV": -3.2, "upper_mark_eV": -1.0}, "Ir 5d": {"electrons_per_atom": 8.0, "centre_eV": -3.34, "lower_mark_eV": -4.9, "upper_mark_eV": -1.7}, "Zn 3d": {"electrons_per_atom": 9.9, "centre_eV": -7.21, "lower_mark_eV": -7.3, "upper_mark_eV": -6.8}, "Al 3p": {"electrons_per_atom": 2.4, "centre_eV": -3.3, "lower_mark_eV": -6.8, "upper_mark_eV": -0.5}}, "states_at_the_fermi_level_per_eV_per_atom": 0.53, "mean_states_per_eV_per_atom_in_ranges_from_the_fermi_level": {"−1.5 to 0 eV": 0.61, "−0.3 to 0 eV": 0.6, "0 to 0.3 eV": 0.46, "0 to 1.5 eV": 0.36}, "shares_at_the_fermi_level_percent": {"Hf 5d": 40, "Al 3p": 18, "Ir 5d": 17, "Ni 3d": 9, "the rest": 16}, "states_at_the_fermi_level_per_eV_per_atom_of_its_element": {"Hf 5d": 0.64, "Ni 3d": 0.43, "Ir 5d": 0.41, "Zn 3d": 0.011, "Al 3p": 0.43}}, "ground_state": {"method": "r²SCAN", "program": "our DFT code", "energy_above_hull_meV_per_atom": 16, "magnetic_order": "none"}, "notes_on_the_results": {"notes": ["Within 1.5 eV of the Fermi level the density of states, per eV and atom and averaged over about 0.1 eV, is highest (0.73) at the upper end of that range. Within 1.5 eV of the Fermi level it is lowest (0.19) at +0.60 eV."]}, "run_times": {"this_property": ["Our DFT code, r²SCAN single point with density of states (9 atoms, 396 k-points, 2,420-point k-mesh for the density of states): 73 s on 16 vCPUs (AMD EPYC)."]}}